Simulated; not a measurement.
{"formula": "PtAgSn2", "space_group": "P-3m1", "property": "Mössbauer parameters", "of": {"nucleus": "119Sn"}, "method": {"name": "r²SCAN", "program": "dft", "known_error": "In our tests its isomer shifts missed 27 measured ones by 0.12 mm/s on average, and its splittings were typically a quarter off, and too large for tin(II)."}, "notes": ["The parameters are for atoms at rest. Velocities are for the γ ray of 23.87 keV. The splitting has the sign of eQVzz, for the excited level's tabulated quadrupole moment Q of −132 mb (Stone, IAEA, INDC(NDS)-0833, 2021).", "The isomer shift is against CaSnO₃ or SnO₂, from the density at the nucleus by a straight line that is fitted to the measured shifts of 27 sites. How well it ranks similar crystals hasn't been tested.", "Spin–orbit coupling is left out, which can move the gradients at and beside Pt and Sn. In our tests it moved some heavy elements' by next to nothing, and Bi's in Bi₂Se₃ by over half."], "values": {"sites": {"Sn": {"isomer_shift_mm_per_s": 2.03, "quadrupole_splitting_mm_per_s": -0.42, "Vzz_1e21_V_per_m2": 5.01, "asymmetry": 0, "Vzz_axis": "along c"}}}, "structure": {"cell": {"a": 4.216, "c": 5.662}, "sites": [["Pt", "1a", 0, 0, 0], ["Ag", "1b", 0, 0, 0.5], ["Sn", "2d", "1/3", "2/3", 0.219]], "relaxed_in": "r²SCAN", "starting_structure": "a guess, made by putting other elements into a structure that a learned potential had relaxed, and scaling its cell"}, "ground_state": {"method": "r²SCAN", "program": "dft", "energy_above_hull_meV_per_atom": 49, "magnetic_order": "none"}, "notes_on_the_results": {"notes": ["By Löwdin's projections, Sn's valence shell holds 1.59 s and 2.67 p electrons, of which the p orbital along the axis of Vzz holds 0.87 electrons, and the two across it 0.90 each on average. These counts move charge from anions to cations, so they compare only between sites with like neighbours, and to about 0.03 electron. In our tests an imbalance of under 0.2 electron followed the gradient poorly. In a few test crystals an s electron was worth about +3.6 mm/s of shift, and a p electron −0.4."]}, "run_times": {"this_property": ["r²SCAN single point with electric field gradients, 2 runs (4 atoms): 9 s (5,445 k-points) and 29 s (13,122 k-points) on 16 vCPUs (AMD EPYC).", "r²SCAN single point (4 atoms, 2,916 k-points): 21 s on 4 vCPUs (AMD EPYC).", "Together these used 12 vCPU-minutes."]}}